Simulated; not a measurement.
{"series": "The ions of Zr(MeCp)₂₋ₙ(OMe)ₙ, in the gas", "what_changes": "the number of MeCp ligands that OMe replaces, n", "about": "These values are gathered from the members' own records, and the series may have further members that aren't given here. A pair of members is compared in the methods that have both. The methods disagree on it if two put it in opposite orders, each by more than any stated margin, and it's otherwise too close to tell if one is within that margin. Signs are counted likewise. A percentage is null where the mean size is within the margin. Agreement between methods doesn't show that they're right.", "quantities": [{"quantity": "the vertical ionisation energy, in eV", "methods_and_checks": ["Single points in PySCF, in a triple-zeta basis with diffuse functions (quadruple zeta for CCSD(T)), on ωB97X-D3(BJ) structures, with a shared spin–orbit shift and, unless the value is vertical, zero-point energy. A member may never have been made. The check that follows covers only the members that are marked as within it. On 24 measured vertical ionisation energies of transition metals' compounds (d⁰ and d¹⁰ halides and oxides, metallocenes and two carbonyls), ωB97M-V is off by a mean of 0.22 eV (2.3%), which passes the limit of 5% that was set beforehand, as do its trends."], "members": [{"member": "Zr(MeCp)2", "ωB97M-V": 5.09, "PBE0-D3(BJ)": 5.16, "r²SCAN-D4": 5.23, "B2GP-PLYP-D3(BJ)": 5.1}, {"member": "Zr(MeCp)(OMe)", "ωB97M-V": 5.51, "PBE0-D3(BJ)": 5.65, "r²SCAN-D4": 5.77, "B2GP-PLYP-D3(BJ)": 5.63, "CCSD(T)": 5.73}, {"member": "Zr(OMe)2", "note": "The methods disagree on the spin of Zr(OMe)2: the triplet is lower in PBE0-D3(BJ) and r²SCAN-D4, by up to 0.05 eV. The relaxed Zr(OMe)2 is taken as the singlet in every method. In ωB97M-V, Zr(OMe)2 is a mixture of spins (⟨S²⟩ is 0.52, against 0.00 for a pure singlet), and no energy is corrected for that.", "ωB97M-V": 5.98, "PBE0-D3(BJ)": 5.9, "r²SCAN-D4": 5.86, "B2GP-PLYP-D3(BJ)": 5.9, "CCSD(T)": 6.04}], "agreement": {"margin": 0.05, "all methods": {"on_each_member's_sign": {"agree": 3, "disagree": 0}, "on_each_pair's_order": {"agree": 3, "disagree": 0}}, "PBE0-D3(BJ) against ωB97M-V": {"on_each_member's_sign": {"agree": 3, "disagree": 0}, "on_each_pair's_order": {"agree": 3, "disagree": 0}, "mean_difference": 0.0433, "mean_absolute_difference_as_percent_of_the_mean_size": 1.7, "mean_absolute_difference_in_changes_between_members_as_percent_of_their_mean_size": 24.7}, "r²SCAN-D4 against ωB97M-V": {"on_each_member's_sign": {"agree": 3, "disagree": 0}, "on_each_pair's_order": {"agree": 3, "disagree": 0}, "mean_difference": 0.0933, "mean_absolute_difference_as_percent_of_the_mean_size": 3.1, "mean_absolute_difference_in_changes_between_members_as_percent_of_their_mean_size": 42.7}, "B2GP-PLYP-D3(BJ) against ωB97M-V": {"on_each_member's_sign": {"agree": 3, "disagree": 0}, "on_each_pair's_order": {"agree": 3, "disagree": 0}, "mean_difference": 0.0167, "mean_absolute_difference_as_percent_of_the_mean_size": 1.3, "mean_absolute_difference_in_changes_between_members_as_percent_of_their_mean_size": 22.5}, "CCSD(T) against ωB97M-V": {"on_each_member's_sign": {"agree": 2, "disagree": 0}, "on_each_pair's_order": {"agree": 1, "disagree": 0}, "mean_difference": 0.14, "mean_absolute_difference_as_percent_of_the_mean_size": 2.4, "mean_absolute_difference_in_changes_between_members_as_percent_of_their_mean_size": 34.0}}}, {"quantity": "the adiabatic ionisation energy, in eV", "methods_and_checks": ["Single points in PySCF, in a triple-zeta basis with diffuse functions (quadruple zeta for CCSD(T)), on ωB97X-D3(BJ) structures, with a shared spin–orbit shift and, unless the value is vertical, zero-point energy. A member may never have been made. Each ion has the lowest form that any start reached. Other isomers weren't searched for, and may lie lower. The check that follows covers only the members that are marked as within it. On 23 measured adiabatic ionisation energies of transition metals' compounds (small oxides, carbonyls, Cp compounds and three monofluorides), ωB97M-V is off by a mean of 0.22 eV (2.9%), which passes the limit of 5% that was set beforehand, as do its trends."], "members": [{"member": "Zr(MeCp)2", "ωB97M-V": 5.01, "PBE0-D3(BJ)": 5.03, "r²SCAN-D4": 5.1, "B2GP-PLYP-D3(BJ)": 4.99}, {"member": "Zr(MeCp)(OMe)", "ωB97M-V": 5.47, "PBE0-D3(BJ)": 5.59, "r²SCAN-D4": 5.71, "B2GP-PLYP-D3(BJ)": 5.59, "CCSD(T)": 5.68}, {"member": "Zr(OMe)2", "note": "The methods disagree on the spin of Zr(OMe)2: the triplet is lower in PBE0-D3(BJ) and r²SCAN-D4, by up to 0.05 eV. The relaxed Zr(OMe)2 is taken as the singlet in every method. In ωB97M-V, Zr(OMe)2 is a mixture of spins (⟨S²⟩ is 0.52, against 0.00 for a pure singlet), and no energy is corrected for that.", "ωB97M-V": 5.78, "PBE0-D3(BJ)": 5.68, "r²SCAN-D4": 5.64, "B2GP-PLYP-D3(BJ)": 5.66, "CCSD(T)": 5.81}], "agreement": {"margin": 0.05, "all methods": {"on_each_member's_sign": {"agree": 3, "disagree": 0}, "on_each_pair's_order": {"agree": 2, "disagree": 1}}, "PBE0-D3(BJ) against ωB97M-V": {"on_each_member's_sign": {"agree": 3, "disagree": 0}, "on_each_pair's_order": {"agree": 3, "disagree": 0}, "mean_difference": 0.0133, "mean_absolute_difference_as_percent_of_the_mean_size": 1.5, "mean_absolute_difference_in_changes_between_members_as_percent_of_their_mean_size": 28.6}, "r²SCAN-D4 against ωB97M-V": {"on_each_member's_sign": {"agree": 3, "disagree": 0}, "on_each_pair's_order": {"agree": 2, "disagree": 1}, "mean_difference": 0.0633, "mean_absolute_difference_as_percent_of_the_mean_size": 2.9, "mean_absolute_difference_in_changes_between_members_as_percent_of_their_mean_size": 49.4}, "B2GP-PLYP-D3(BJ) against ωB97M-V": {"on_each_member's_sign": {"agree": 3, "disagree": 0}, "on_each_pair's_order": {"agree": 3, "disagree": 0}, "mean_difference": -0.00667, "mean_absolute_difference_as_percent_of_the_mean_size": 1.6, "mean_absolute_difference_in_changes_between_members_as_percent_of_their_mean_size": 31.2}, "CCSD(T) against ωB97M-V": {"on_each_member's_sign": {"agree": 2, "disagree": 0}, "on_each_pair's_order": {"agree": 1, "disagree": 0}, "mean_difference": 0.12, "mean_absolute_difference_as_percent_of_the_mean_size": 2.1, "mean_absolute_difference_in_changes_between_members_as_percent_of_their_mean_size": 58.1}}}, {"quantity": "the adiabatic electron affinity, in eV", "methods_and_checks": ["Single points in PySCF, in a triple-zeta basis with diffuse functions (quadruple zeta for CCSD(T)), on ωB97X-D3(BJ) structures, with a shared spin–orbit shift and, unless the value is vertical, zero-point energy. A member may never have been made. Each ion has the lowest form that any start reached. Other isomers weren't searched for, and may lie lower. The check that follows covers only the members that are marked as within it. On 36 measured adiabatic electron affinities of transition metals' compounds (mostly oxides and carbonyls, with only two halides), ωB97M-V is off by a mean of 0.20 eV (9.8%), which passes the limit of 12% that was set beforehand, as do its trends."], "members": [{"member": "Zr(MeCp)2", "ωB97M-V": 0.25, "PBE0-D3(BJ)": 0.42, "r²SCAN-D4": 0.51, "B2GP-PLYP-D3(BJ)": 0.36}, {"member": "Zr(MeCp)(OMe)", "note": "The methods disagree on the spin of Zr(MeCp)(OMe)⁻: the quartet is lower in PBE0-D3(BJ), by up to 0.03 eV. The relaxed Zr(MeCp)(OMe)⁻ is taken as the doublet in every method. In the reference determinant of CCSD(T), Zr(MeCp)(OMe)⁻ is a mixture of spins (⟨S²⟩ is 0.92, against 0.75 for a pure doublet), which makes CCSD(T) and B2GP-PLYP-D3(BJ) less sure.", "ωB97M-V": 0.42, "PBE0-D3(BJ)": 0.29, "r²SCAN-D4": 0.35, "B2GP-PLYP-D3(BJ)": 0.22, "CCSD(T)": 0.48}, {"member": "Zr(OMe)2", "note": "The methods disagree on the spin of Zr(OMe)2: the triplet is lower in PBE0-D3(BJ) and r²SCAN-D4, by up to 0.05 eV. The relaxed Zr(OMe)2 is taken as the singlet in every method. In ωB97M-V, Zr(OMe)2 is a mixture of spins (⟨S²⟩ is 0.52, against 0.00 for a pure singlet), and no energy is corrected for that.", "ωB97M-V": 0.63, "PBE0-D3(BJ)": 0.57, "r²SCAN-D4": 0.54, "B2GP-PLYP-D3(BJ)": 0.65, "CCSD(T)": 0.69}], "agreement": {"margin": 0.05, "all methods": {"on_each_member's_sign": {"agree": 3, "disagree": 0}, "on_each_pair's_order": {"agree": 1, "disagree": 1, "too_close_to_tell": 1}}, "PBE0-D3(BJ) against ωB97M-V": {"on_each_member's_sign": {"agree": 3, "disagree": 0}, "on_each_pair's_order": {"agree": 2, "disagree": 1}, "mean_difference": -0.00667, "mean_absolute_difference_as_percent_of_the_mean_size": 27.7, "mean_absolute_difference_in_changes_between_members_as_percent_of_their_mean_size": 78.9}, "r²SCAN-D4 against ωB97M-V": {"on_each_member's_sign": {"agree": 3, "disagree": 0}, "on_each_pair's_order": {"agree": 1, "disagree": 1, "too_close_to_tell": 1}, "mean_difference": 0.0333, "mean_absolute_difference_as_percent_of_the_mean_size": 32.3, "mean_absolute_difference_in_changes_between_members_as_percent_of_their_mean_size": 92.1}, "B2GP-PLYP-D3(BJ) against ωB97M-V": {"on_each_member's_sign": {"agree": 3, "disagree": 0}, "on_each_pair's_order": {"agree": 2, "disagree": 1}, "mean_difference": -0.0233, "mean_absolute_difference_as_percent_of_the_mean_size": 25.4, "mean_absolute_difference_in_changes_between_members_as_percent_of_their_mean_size": 81.6}, "CCSD(T) against ωB97M-V": {"on_each_member's_sign": {"agree": 2, "disagree": 0}, "on_each_pair's_order": {"agree": 1, "disagree": 0}, "mean_difference": 0.06, "mean_absolute_difference_as_percent_of_the_mean_size": 11.4, "mean_absolute_difference_in_changes_between_members_as_percent_of_their_mean_size": 0.0}}}, {"quantity": "the peak of the total cross section for ionisation by electrons, in Å²", "methods_and_checks": ["The binary-encounter-Bethe (BEB) model, on PySCF's Hartree–Fock orbitals with its threshold moved to DFT's ionisation energy, or on G₀W₀'s levels from ωB97X-D3(BJ). Both have core potentials beyond Ne. On 1 measured peak cross section of a transition metal's compound, BEB on Hartree–Fock's levels is off by 0.30 Å² (2.0%), but that is too few to judge."], "members": [{"member": "Zr(MeCp)2", "BEB on Hartree–Fock's levels": 33.2, "BEB on G₀W₀'s levels": 38.2}, {"member": "Zr(MeCp)(OMe)", "BEB on Hartree–Fock's levels": 23.2, "BEB on G₀W₀'s levels": 26.6}, {"member": "Zr(OMe)2", "note": "The methods disagree on the spin of Zr(OMe)2: the triplet is lower in PBE0-D3(BJ) and r²SCAN-D4, by up to 0.05 eV. The relaxed Zr(OMe)2 is taken as the singlet in every method. In ωB97M-V, Zr(OMe)2 is a mixture of spins (⟨S²⟩ is 0.52, against 0.00 for a pure singlet), and no energy is corrected for that.", "BEB on Hartree–Fock's levels": 14.2, "BEB on G₀W₀'s levels": 16.0}], "agreement": {"BEB on G₀W₀'s levels against BEB on Hartree–Fock's levels": {"on_each_member's_sign": {"agree": 3, "disagree": 0}, "on_each_pair's_order": {"agree": 3, "disagree": 0}, "mean_difference": 3.4, "mean_absolute_difference_as_percent_of_the_mean_size": 14.4, "mean_absolute_difference_in_changes_between_members_as_percent_of_their_mean_size": 16.8}}}, {"quantity": "the mean static electronic polarisability, in Å³", "methods_and_checks": ["ωB97M-V without its VV10 term, in PySCF, with all electrons in x2c-TZVPPall and diffuse functions. The polarisability is the electronic part alone, from the dipole in small static fields. The check that follows covers only the members that are marked as within it. On 16 measured polarisabilities (of hydrides, halides, three metallocenes and OsO4), ωB97M-V is off by a mean of 0.31 Å³ (3.6%), which passes the limit of 6% that was set beforehand, as do its trends."], "members": [{"member": "Zr(MeCp)2", "ωB97M-V": 26.9}, {"member": "Zr(MeCp)(OMe)", "ωB97M-V": 21.9}, {"member": "Zr(OMe)2", "note": "The methods disagree on the spin of Zr(OMe)2: the triplet is lower in PBE0-D3(BJ) and r²SCAN-D4, by up to 0.05 eV. The relaxed Zr(OMe)2 is taken as the singlet in every method. In ωB97M-V, Zr(OMe)2 is a mixture of spins (⟨S²⟩ is 0.52, against 0.00 for a pure singlet), and no energy is corrected for that.", "ωB97M-V": 18.2}]}]}